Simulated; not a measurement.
{"formula": "WTe2", "space_group": "P6_3/mmc", "property": "Seebeck coefficient against doping and temperature", "of": {"carriers": "electrons"}, "method": {"name": "Boltzmann equation at a constant relaxation time, on r²SCAN's bands with spin–orbit coupling and without rVV10", "program": "The DFT code and BoltzTraP2 26.3.1", "known_error": "In our tests on 18 doped crystals with gaps under 1 eV in r²SCAN, it missed 76 measured coefficients by 24 μV/K in the median, and nine in ten by under 100. Our checks add no k-points between the lines that a note describes, so a value can occasionally be off by several times what they show, above all where many bands cross near an edge, as in a supercell."}, "notes": ["Each mass is that of one parabolic band with as many electrons and the same conductivity or Seebeck coefficient. Those are of the electrons alone, and count the undoped crystal's own among them.", "The values without an axis are for grains of all orientations side by side.", "While one sign of carrier conducts, the coefficient depends on how the relaxation time changes with energy, and not on its length. The second set of values has scattering in proportion to the density of states, which in doped crystals missed measurements by more, nearly always falling short, and sometimes had the wrong sign.", "The highest power factor is sought among the dopings of 10¹⁷ to 10²¹ per cm³ that give the coefficient the carriers' own sign, and leave the Fermi level within 0.5 eV of the gap.", "Doping only moves the Fermi level in the static crystal's bands, which is crude at 10²¹ per cm³. Phonon drag and polarons are left out, and whether the crystal can be so doped or so heated isn't calculated.", "The remaining notes are on the crystal's structure and ground state.", "A real form can lie above another if it is made at high pressure or temperature. DFT can also misrank two forms, as r²SCAN puts rutile above anatase, and hcp Co above bcc.", "Without spin–orbit coupling, a narrow gap in r²SCAN+rVV10 of a compound of Sb, Te, Hg or Tl can be too wide as well as too narrow.", "With spin–orbit coupling a gap in r²SCAN+rVV10 is usually too narrow, so it needn't be nearer the real one than the gap without."], "caution": "Some of these results are doubtful; see the notes after them.", "structure": {"cell": {"a": 3.539, "c": 14.212}, "sites": [["W", "2c", "1/3", "2/3", 0.25], ["Te", "4f", "1/3", "2/3", 0.6234]], "relaxed_in": "r²SCAN+rVV10", "starting_structure": "a calculated one from the Materials Project"}, "values": {"net_doping_per_cm3": [1e+18, 1e+19, 1e+20, 1e+21], "seebeck_coefficient_microvolt_per_K": {"300 K": [-584, -388, -204, -67], "600 K": [-677, -485, -291, -115], "900 K": [-265, -503, -335, -148]}, "seebeck_coefficient_with_scattering_by_density_of_states_microvolt_per_K": {"300 K": [-508, -313, -138, -37], "600 K": [-600, -419, -228, -73], "900 K": [33, -407, -279, -103]}, "seebeck_coefficient_by_axis_microvolt_per_K": {"a": {"300 K": [-592, -395, -211, -70], "600 K": [-683, -492, -297, -119], "900 K": [-231, -504, -340, -150]}, "c": {"300 K": [-562, -366, -182, -49], "600 K": [-655, -459, -265, -93], "900 K": [-457, -498, -314, -133]}}, "conductivity_over_relaxation_time_1e18_per_ohm_m_s": {"300 K": [0.056, 0.56, 5.5, 48], "600 K": [0.051, 0.5, 4.9, 44], "900 K": [0.15, 0.46, 4.3, 39]}, "conductivity_over_relaxation_time_by_axis_1e18_per_ohm_m_s": {"a": {"300 K": [0.063, 0.63, 6.2, 59], "600 K": [0.06, 0.59, 5.9, 54], "900 K": [0.19, 0.57, 5.3, 49]}, "c": {"300 K": [0.043, 0.43, 3.9, 26], "600 K": [0.032, 0.31, 3.0, 22], "900 K": [0.065, 0.25, 2.4, 19]}}, "undoped_seebeck_coefficient_microvolt_per_K": {"600 K": -114, "900 K": -119}, "undoped_seebeck_coefficient_with_scattering_by_density_of_states_microvolt_per_K": {"600 K": 291, "900 K": 163}, "undoped_seebeck_coefficient_by_axis_microvolt_per_K": {"a": {"600 K": -39, "900 K": -80}, "c": {"600 K": -584, "900 K": -373}}, "undoped_conductivity_over_relaxation_time_1e18_per_ohm_m_s": {"600 K": 0.0059, "900 K": 0.14}, "undoped_conductivity_over_relaxation_time_by_axis_1e18_per_ohm_m_s": {"a": {"600 K": 0.0077, "900 K": 0.18}, "c": {"600 K": 0.0024, "900 K": 0.054}}, "undoped_carriers_of_each_sign_per_cm3": {"600 K": 6.4e+16, "900 K": 1.7e+18}, "fermi_level_above_the_conduction_band_bottom_eV": {"300 K": [-0.11, -0.05, 0.02, 0.16], "600 K": [-0.28, -0.16, -0.03, 0.14], "900 K": [-0.41, -0.29, -0.11, 0.11]}, "conductivity_mass_in_electron_masses": {"300 K": [0.5, 0.5, 0.51, 0.59], "600 K": [0.56, 0.56, 0.57, 0.65], "900 K": [0.64, 0.64, 0.65, 0.73]}, "seebeck_mass_in_electron_masses": {"300 K": [2.0, 2.0, 2.1, 2.3], "600 K": [2.2, 2.2, 2.2, 2.1], "900 K": [2.1, 2.1, 2.1, 2.0]}, "highest_power_factor_over_relaxation_time_1e10_W_per_m_K2_s": {"300 K": 27, "600 K": 63, "900 K": 87}, "doping_at_that_power_factor_per_cm3": {"300 K": 3e+20, "600 K": 5e+20, "900 K": 7e+20}, "seebeck_coefficient_at_that_power_factor_microvolt_per_K": {"300 K": -126, "600 K": -158, "900 K": -174}, "gap_of_these_bands_eV": 0.79}, "ground_state": {"method": "r²SCAN+rVV10", "program": "dft", "energy_above_hull_meV_per_atom": 30, "magnetic_order": "none"}, "notes_on_the_results": {"notes": ["The undoped crystal's own electrons and holes change the coefficient by 10 μV/K or more up to 10¹⁹ per cm³ at 900 K, and the second set's often at heavier doping and lower temperature too. Those values hang on the gap, and on giving electrons and holes the same relaxation time. r²SCAN usually makes a gap too narrow. HSE06 gives these bands a gap of 0.98 eV.", "The bands have a gap of 0.79 eV, against a gap of 0.98 eV without spin–orbit coupling.", "The sums count the calculated bands' states within 1.2 eV of the band edges, with BoltzTraP2's limit on the Fermi function's argument (fd._FD_XMAX) set to 60. For the second set, our script finds the mean squared velocity at each energy in bins of 0.005 meV, on up to eight randomly shifted k-meshes.", "BoltzTraP2 interpolated the bands from 294 k-points that symmetry leaves distinct, and misses further points near the edges by about 1 meV. The crystal's lattice planes lie up to 14.2 Å apart, so each k-point near a band edge was put on a line of 12 across the zone, at right angles to those planes. As a check, the sums were repeated with lines of half as many, and with a Fourier series that is smoother from one line to the next, each time with other random shifts. That changes the given tables of Seebeck coefficients and conductivities by 2% or less, with a coefficient's size taken as at least 86 μV/K and at most 500.", "The undoped values hang on the gap, and the coefficient above all on the assumption that electrons and holes have the same relaxation time. At 600 and 900 K the two sets disagree even in its sign, so the bands alone don't settle it. At 600 K they hold only for a perfect crystal, since a real one's defects can outnumber so few carriers. At 300 K so few carriers cross the gap that they aren't given.", "The remaining notes are on the crystal's structure and ground state.", "The crystal lies 30 meV per atom above another structure of this formula, one from the Materials Project in space group Pmn2_1."]}, "run_times": {"this_property": ["r²SCAN single point, 2 runs (6 atoms): 4 s (98 k-points) and 4 s (363 k-points) on 4 vCPUs (AMD EPYC 9R45).", "r²SCAN single point with band energies, 3 runs (6 atoms, 98 k-points): from 4 s (bands at 24 k-points) to 6 s (bands at 14 k-points) on 4 vCPUs, summing to 16 s.", "r²SCAN+SOC single point with band energies, 2 runs (6 atoms, 98 k-points): 8 s (bands at 32 k-points) and 17 s (bands at 93 k-points) on 16 vCPUs (AMD EPYC).", "r²SCAN+SOC single point with band energies, 2 runs (6 atoms, 98 k-points): 16 s (bands at 17 k-points) and 3.1 min (bands at 190 k-points) on 4 vCPUs.", "BoltzTraP2, band interpolation and Boltzmann transport, 3 runs (6 atoms, 10 bands): from 29 s to 35 s (both of those: 294 irreducible k-points) on 4 vCPUs (Intel Xeon), summing to 97 s.", "Together these used 28 vCPU-minutes."]}}